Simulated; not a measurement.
{"formula": "BaAlGeF", "space_group": "P4/nmm", "property": "core-level binding energy in X-ray photoemission", "of": {"line": "Al 2p3/2"}, "method": {"name": "HSE06 without the valence electrons' spin–orbit coupling, with a core electron lifted to the Fermi level on one atom in a supercell of 64 atoms, and the valence electrons relaxed (ΔSCF)", "program": "dft", "known_error": "In our tests without moments, this calculation in HSE06 missed 25 measured lines of B to Ti by 0.45 eV on average, mostly on the low side."}, "notes": ["The energies are the calculation's own, with no measured line to set their scale. In the supercell, the DFT code's search for a lower state of the electrons was off. Satellites, vibrations and surfaces are left out."], "caution": "The crystal's structure or ground state is in some doubt; see the notes after the results.", "values": {"binding_energy_from_the_fermi_level_eV": 73.08, "counted_from": "the Fermi level"}, "structure": {"origin_choice": 2, "cell": {"a": 4.227, "c": 9.894}, "sites": [["Ba", "2c", 0.25, 0.25, 0.3418], ["Al", "2a", 0.75, 0.25, 0], ["Ge", "2c", 0.25, 0.25, 0.8452], ["F", "2b", 0.75, 0.25, 0.5]], "relaxed_in": "r²SCAN", "starting_structure": "a calculated one from the Materials Project"}, "ground_state": {"method": "r²SCAN", "program": "dft", "energy_above_hull_meV_per_atom": 0, "magnetic_order": "none"}, "notes_on_the_results": {"notes": ["The same calculation in plain r²SCAN gives 74.61 eV. Part of that difference is the core's own, and alike in all of the element's crystals.", "The energies include −0.06 eV, by which a finer search of the k-points moves their zero in the ground state's own functional.", "The remaining notes are on the crystal's structure and ground state.", "The ground state's bands, in r²SCAN, touch or overlap only slightly, and that functional can close a real gap."]}, "run_times": {"this_property": ["HSE06 single point (8 atoms, 128 k-points): 24 s on 16 vCPUs (AMD EPYC).", "HSE06 ΔSCF core-level binding energy from a ground state and a spin-polarised core-hole run (64 atoms, 16 k-points): 52 min on 32 vCPUs (Intel Xeon).", "r²SCAN single point (8 atoms, 128 k-points): 10 s on 4 vCPUs (AMD EPYC).", "r²SCAN ΔSCF core-level binding energy from a ground state and a spin-polarised core-hole run (64 atoms, 16 k-points): 2.7 min on 16 vCPUs (AMD EPYC).", "Together these used 29 vCPU-hours."]}}